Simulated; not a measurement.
{"film": "amorphous In–Ga oxide (In:Ga = 1:1)", "defect": "an oxygen vacancy", "method": "Plane-wave PAW DFT in VASP 6.6.1, with the potentials In_d, Ga_d_GW, Zn, O and H, at 450 eV, in a periodic amorphous cell of about 72 metal atoms, made self-consistent at the one k-point (¼, ¼, ¼). Each run begins with a rough one in PBEsol, which in a charged cell gives a BRMIX warning, as it starts from neutral atoms. Every run is a single point at a structure that r²SCAN relaxed in our DFT code, in a cell that a learned potential had quenched. A defect's structure is a minimum from a search about one site. It needn't be the lowest there, nor its charge the stable one. The cell has one defect for about 100 O, and a uniform background cancels any charge. Its O are matched to the perfect film's by the least movement, which also names any vacant site, and a distance from the defect is from the nearest of that site and its H. r²SCAN and LAK are meta-GGAs, and HSE06 is a screened hybrid. A shift is a core electron's binding energy, as XPS sees it, less its element's mean in the perfect cell. An initial-state shift has no hole, and is that of the depth of r²SCAN's 1s level, for the metals too. A shift with the hole comes from the cost in total energy of taking an electron from one atom's O 1s, In 3d, Ga 2p or Zn 2p shell and out of the cell, while the valence electrons relax, without spin, and the atoms and the other core electrons are held. That cost less the 1s level's depth is set against its mean over eight O, or two atoms of that metal, drawn at random from the perfect cell, and the difference is added to the initial-state shift. A defect's cell is aligned with the perfect one on the levels of the half of the atoms that lie furthest from the defect. The atoms described are any hydroxyl's O, the nearest metal to any H on metal and, where electrons are trapped, the nearby metal or pair of metals whose spheres gain most s electrons in r²SCAN. Beside an H, those must also match the metals that hold the electrons in our DFT code. If that leaves no O or no metal, the most changed one is added, which is that within 4 Å whose 1s level the defect moves most, up or down. In, Ga and Zn count as bonded to O within 2.65, 2.35 and 2.5 Å, and to H within 2.45, 2.2 and 2.25, and H to O within 1.3.", "film's_making": "The film is modelled by 8 cubic, periodic and stoichiometric cells of 180 atoms, with no surface and no hydrogen of their own. A learned potential cooled each from a melt, at 10 K/ps from 1,900 to 700 K, at no pressure. r²SCAN relaxed the cells to zero pressure, though a cube keeps a shear stress of about 1 GPa, and aged them: it put a vacancy (neutral, and +2) or a proton at each O, or a hydride beside each metal atom, relaxed, undid that and relaxed again, and kept any form that was over 0.04 eV lower with no O–O or metal–metal bond. A wider search can still find lower ones. A sputtered or ALD film isn't made so, and its structure may differ.", "known_errors": "An initial-state shift can have the wrong sign beside a defect: in our first 450 or so defects, r²SCAN's hole added 0.4 to 1.0 eV at a hydroxyl, and took 0.3 to 1.0 eV from a metal with trapped electrons, 0.2 ± 0.1 from a hydride's metal and 0.1 ± 0.2 from an O beside a vacancy. Beside a charged defect that was alone, with no free carriers, the shifts would be roughly 0.2 eV higher for each positive charge and lower for each negative one, which can be 100% of them, and that isn't added. The few drawn atoms leave the zero of the shifts with a hole unsure by about 0.04 eV, or 8% of a shift of 0.5 eV. In five defects' cells, a cutoff of 600 eV or four k-points moved r²SCAN's shifts by at most 0.01 eV, or 2% of their mean size. Between gases, such shifts were within about 5% of those of PySCF with all electrons, though each metal had only two or three gases. No larger cell was tried, and no second code has repeated a film.", "lab_check": "Against hydroxyls' measured O 1s shifts in eight crystalline hydroxides and oxyhydroxides, r²SCAN's were 14% (0.16 eV) off on average, mostly too small, which passes our bar of 25%. LAK's and HSE06's were 12% off. In amorphous InGaZnO₄, ZnGa₂O₄ and ZnAl₂O₄, seven separations of O 1s from a metal's line, less the same in that metal's own oxide, were 92% (0.23 eV) off in r²SCAN, which misses that bar, though the sources themselves scatter by 0.1 to 0.3 eV. The shifts of metal–metal bonds in GaSe and InSe had the right sign and were 33% too small, but are too few for a test. No shift at a vacancy or a hydride was checked.", "series": "XPS shifts: oxygen vacancies in amorphous In–Ga oxide (In:Ga = 1:1)", "cell": {"name": "cell 7, site 116", "atoms_with_no_defect": "In36 Ga36 O108", "side_Å": 13.26, "film's_density_g/cm³": 6.02}, "charge": "0", "metals_about_the_vacant_site_in_the_perfect_film": "Ga3", "atoms_within_4_Å_of_the_defect_or_described_below,_by_their_numbers_in_this_cell,_xyz_in_Å": "the vacant site: 0.00 0.00 0.00; Ga 68: -0.89 1.12 -0.53; Ga 60: 0.03 -0.11 1.64; O 151: 2.29 -0.18 0.62; Ga 41: 1.98 -0.41 -1.27; O 141: 0.72 -1.84 -1.48; O 106: -1.85 0.34 -1.96; O 90: -0.11 2.70 -1.21; O 149: -2.33 1.80 0.60; O 124: 0.82 -1.67 2.39; O 161: -1.64 -0.49 2.52; O 133: 0.39 1.45 2.71; O 167: 1.32 0.33 -2.87; In 15: -2.26 -1.72 -1.80; Ga 39: -3.00 0.44 1.60; O 95: 2.04 2.68 0.82; O 136: -3.27 -1.08 0.51; Ga 55: 2.52 -1.86 1.64; In 26: 0.17 -3.58 -0.39; Ga 63: 3.24 1.35 1.24; Ga 50: 0.69 3.19 2.02; O 107: 3.08 1.72 -1.78; In 4: 0.50 -1.40 -3.67", "atoms": [{"line": "O 1s of atom 151", "is": "the most changed O within 4 Å", "neighbours_(and_how_many_O_each_metal_has)": "Ga at 1.90 Å (4 O), Ga at 1.93 Å (4 O), Ga at 1.98 Å (5 O)", "from_the_defect_Å": 2.38, "in_the_perfect_film": "Ga at 1.87 Å (4 O), Ga at 1.92 Å (5 O), Ga at 2.01 Å (5 O)", "moved_from_there_Å": 0.23, "initial-state_shift_in_r²SCAN_eV": 0.71, "of_which_the_change_from_the_perfect_film_eV": 0.37, "shift_with_the_hole_eV": {"r²SCAN": 0.68, "LAK": 0.68, "HSE06": 0.68}}, {"line": "Ga 2p of atom 68", "is": "a metal with a share of the trapped electrons", "neighbours": "O at 1.89, 1.89 and 1.96 Å; nearest metal Ga at 2.66 Å", "from_the_defect_Å": 1.53, "in_the_perfect_film": "O at 1.83, 1.83, 1.85 and 1.92 Å; nearest metal Ga at 3.18 Å", "moved_from_there_Å": 0.38, "s_electrons_gained_in_r²SCAN": 0.09, "initial-state_shift_in_r²SCAN_eV": 0.06, "of_which_the_change_from_the_perfect_film_eV": 0.15, "shift_with_the_hole_eV": {"r²SCAN": -0.4, "LAK": -0.43, "HSE06": -0.42}}, {"line": "Ga 2p of atom 60", "is": "a metal with a share of the trapped electrons", "neighbours": "O at 1.90, 1.93 and 1.93 Å; nearest metal Ga at 2.66 Å", "from_the_defect_Å": 1.64, "in_the_perfect_film": "O at 1.85, 1.88, 1.89 and 1.89 Å; nearest metal Ga at 2.96 Å", "moved_from_there_Å": 0.29, "s_electrons_gained_in_r²SCAN": 0.08, "initial-state_shift_in_r²SCAN_eV": 0.13, "of_which_the_change_from_the_perfect_film_eV": 0.06, "shift_with_the_hole_eV": {"r²SCAN": -0.34, "LAK": -0.36, "HSE06": -0.37}}], "other_atoms_within_4_Å": {"columns": "the atom (and its neighbours), its distance from the defect in Å, its initial-state shift in r²SCAN, and the change in that from the perfect film, in eV", "rows": ["Ga 41 (4 O, was 5 O) 2.39 0.11 0.13", "O 141 (In2Ga) 2.47 -0.14 0.22", "O 106 (In2Ga) 2.72 0.00 0.07", "O 90 (InGa2) 2.97 -0.03 -0.13", "O 149 (InGa2) 3.01 0.30 -0.20", "O 124 (Ga3) 3.03 -0.36 -0.11", "O 161 (In2Ga2) 3.05 0.12 -0.07", "O 133 (Ga3) 3.10 0.33 -0.17", "O 167 (InGa2) 3.18 -0.30 0.02", "In 15 (5 O) 3.36 0.15 0.00", "Ga 39 (4 O) 3.43 0.36 -0.11", "O 95 (InGa2) 3.46 -0.02 -0.12", "O 136 (In3Ga) 3.49 0.55 -0.09", "Ga 55 (5 O) 3.54 -0.10 0.14", "In 26 (5 O) 3.61 0.05 0.12", "Ga 63 (4 O) 3.72 0.22 0.08", "Ga 50 (4 O) 3.83 0.20 -0.12", "O 107 (In2Ga) 3.96 -0.30 0.19", "In 4 (5 O) 3.96 -0.10 0.05"]}, "initial-state_shifts_in_r²SCAN_of_the_cell's_107_O": {"mean_change_from_the_perfect_film_of_the_12_within_4_Å_eV": 0.0, "greatest_eV": {"here": 1.06, "at_the_same_sites_in_the_perfect_film": 1.08}, "number_over_+0.8_eV": {"here": 1, "at_the_same_sites_in_the_perfect_film": 2}}, "mean_seconds_for_one_hole_on_16_vCPUs,_with_the_last_two_starting_from_r²SCAN's_orbitals": {"the start in PBEsol": 365, "r²SCAN": 505, "LAK": 739, "HSE06": 3548}, "run_times": ["r²SCAN ground state, with core levels and field gradients, in VASP, 2 runs (179 to 180 atoms): 663 to 847 s each on 16 vCPUs (AMD EPYC).", "single points with a core hole in r²SCAN, then LAK, then HSE06, in VASP, 3 runs (179 atoms): 3,552 to 8,028 s each on 16 vCPUs (AMD EPYC, Intel Xeon).", "LAK ground state, with core levels and field gradients, in VASP (179 atoms): 698 s on 16 vCPUs (AMD EPYC).", "HSE06 ground state, with core levels and field gradients, in VASP (179 atoms): 3,458 s on 16 vCPUs (AMD EPYC)."]}